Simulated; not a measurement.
{"formula": "AgPd(IO3)3", "space_group": "P-1", "property": "relaxed structure and ground state", "method": {"name": "LDA", "program": "dft", "in_general": "The crystal is relaxed with density functional theory in a plane-wave PAW code, using LDA, the local density approximation, with spin. DFT starts from a learned potential's guess (PET-MAD or PET-OMat) where that lies near the starting structure, and from the starting structure too where the guess goes far. A few collinear magnetic orders are tried wherever a moment survives, and the relaxation keeps the starting symmetry unless such an order lowers it. All this is at 0 K, for perfectly ordered crystals, without zero-point energy, spin–orbit coupling, a Hubbard U or long-range dispersion forces.", "caveats": ["Its PAW files were made for PBE, and in tests two programs' LDA formation energies typically differed by 0.01 eV per atom, and by 0.02 in oxides."]}, "values": {"volume_Å3_per_atom": 14.29, "density_g_per_cm3": 6.13, "formation_energy_eV_per_atom": -0.525, "band_gap_eV": 1.54, "least_direct_gap_eV": 1.54, "magnetic_order": "none"}, "structure": {"cell": {"a": 7.399, "b": 7.71, "c": 7.989, "alpha": 63.91, "beta": 77.98, "gamma": 83.3}, "sites": [["Ag", "2i", 0.3012, 0.1656, 0.1578], ["Pd", "1a", 0, 0, 0], ["Pd", "1b", 0, 0, 0.5], ["I", "2i", 0.2789, 0.6411, 0.7511], ["I", "2i", 0.2877, 0.196, 0.6046], ["I", "2i", 0.2959, 0.7013, 0.2226], ["O", "2i", 0.0823, 0.2319, 0.771], ["O", "2i", 0.1344, 0.8741, 0.7135], ["O", "2i", 0.1414, 0.2302, 0.4249], ["O", "2i", 0.2369, 0.5581, 0.0053], ["O", "2i", 0.2681, 0.945, 0.0175], ["O", "2i", 0.3277, 0.4522, 0.5072], ["O", "2i", 0.3304, 0.8232, 0.3662], ["O", "2i", 0.4575, 0.3346, 0.8602], ["O", "2i", 0.4971, 0.7679, 0.6818]], "relaxed_in": "LDA", "starting_structure": "a measured one from the Crystallography Open Database", "before_relaxation": {"space_group": "P-1", "cell": {"a": 7.315, "b": 7.991, "c": 8.575, "alpha": 63.75, "beta": 76.59, "gamma": 82.27}, "sites": [["Ag", "2i", 0.3167, 0.1786, 0.1575], ["Pd", "1a", 0, 0, 0], ["Pd", "1b", 0, 0, 0.5], ["I", "2i", 0.2465, 0.644, 0.768], ["I", "2i", 0.2798, 0.2091, 0.603], ["I", "2i", 0.3058, 0.7156, 0.2144], ["O", "2i", 0.0791, 0.2238, 0.7721], ["O", "2i", 0.0894, 0.8586, 0.731], ["O", "2i", 0.1405, 0.2263, 0.4422], ["O", "2i", 0.2136, 0.5601, 0.0035], ["O", "2i", 0.2738, 0.9311, 0.0134], ["O", "2i", 0.3214, 0.4513, 0.5092], ["O", "2i", 0.325, 0.8335, 0.3455], ["O", "2i", 0.4461, 0.3266, 0.8576], ["O", "2i", 0.4625, 0.7641, 0.6871]]}}, "measured": ["Measured at 173 K: a = 7.315 Å, b = 7.991 Å, c = 8.575 Å, α = 63.75°, β = 76.59° and γ = 82.27° (Sun et al., Inorganic Chemistry, 2010; COD 4316839). The relaxed volume is 8.4% smaller. In the measured cell, the relaxed fractional coordinates put the farthest atom 0.34 Å from its measured place. One I atom's 3 nearest O in the measured crystal lie at a mean of 1.82 Å, and in the relaxed one the same atoms lie at a mean of 1.86 Å. Either the calculation or the measurement may be at fault, since published coordinates are often much less sure than the cell."], "notes_on_the_results": {"notes": ["Relaxed AgPdI₃O₉: space group P-1, 28 atoms in the primitive cell, 14.29 Å³ per atom, 6.13 g/cm³", "Neighbours: Ag has 6 O at 2.27 to 2.74 Å and 1 Pd at 3.02 Å [1 more O at 3.18 Å]. Pd1 has 6 O (2 at 1.96, 2 at 2.00 and 2 at 2.82 Å) [PdO₄ square, angles 86 to 94°]. Pd2 has 4 O (2 at 1.96 and 2 at 1.97 Å) and 2 Ag at 3.02 Å [PdO₄ square, angles 87 to 93°]. I1 and I2 have 4 O (3 at 1.81 to 1.92 and 1 at 2.42 to 2.46 Å) [IO₃ trigonal pyramid]. I3 has 4 O (2 at 1.84, 1 at 1.90 and 1 at 2.28 Å) [IO₃ trigonal pyramid]. O1 has 1 I at 1.88 Å and 1 Pd at 1.96 Å (I–O–Pd 116°). O2 has 1 I at 1.92 Å and 2 Pd at 1.97 and 2.82 Å. O3 and O5 have 1 I at 1.88 to 1.90 Å, 1 Pd at 1.96 to 2.00 Å (I–O–Pd 109 to 112°) and 1 Ag at 2.44 to 2.47 Å. O4 has 1 I at 1.81 Å and 1 Ag at 2.74 Å (I–O–Ag 107°). O6 has 2 I at 1.81 and 2.28 Å (132° apart). O7 has 1 I at 1.84 Å and 1 Ag at 2.44 Å (I–O–Ag 104°). O8 and O9 have 2 I (1 at 1.84 and 1 at 2.42 to 2.46 Å) and 1 Ag at 2.27 to 2.38 Å. The shortest Pd–Pd distance is 3.99 Å.", "The strongest bonds, judged by their lengths, form a three-dimensional network, which would be layers without the I–O bonds of 2.28 Å or more.", "Formation energy: −0.525 eV per atom, from fcc Ag (space group Fm-3m), fcc Pd (space group Fm-3m), solid I₂ (space group Cmce) and O₂ molecules.", "Magnetism: no moments survive from a start with parallel spins.", "Band gap (LDA): 1.54 eV, direct, at the zone-boundary point k = (0.5, 0.5, 0). The valence bands are as high at the zone-boundary point k = (0, 0.5, 0), to within 0.01 eV. Here k is in the reciprocal axes of the conventional cell."]}, "run_times": {"this_calculation": ["The learned potential PET-MAD, first guess at the structure, which DFT may not use (28 atoms): 18 s on 4 vCPUs (Intel Xeon).", "LDA single point, 2 runs (28 atoms): 14 s (36 k-points, spin-polarised) and 49 s (120 k-points) on 16 vCPUs.", "LDA relaxation (28 atoms, 36 k-points, 11 steps): 65 s on 16 vCPUs (Intel Xeon).", "LDA single point with band energies, 2 runs (28 atoms, 3×3×3 k-mesh): 13 s (bands at 61 k-points) and 23 s (bands at 120 k-points) on 16 vCPUs (AMD EPYC).", "Together these used 45 vCPU-minutes."]}}